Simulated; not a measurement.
{"formula": "Fe4Co8Ga3Si", "space_group": "R-3m", "property": "relaxed structure and formation energy", "method": {"name": "r²SCAN", "program": "dft", "known_error": "On magnetic metals in our tests, it missed measured formation enthalpies by 0.08 eV per atom and volumes by 2% on average. Its competing phases and elements may have used any of our builds. Put on one zero, their energies agreed within 0.13 meV per atom in nine of ten, but about one magnetic run in fifty ended in another state."}, "notes": ["A learned potential took the relaxation's first steps, and DFT finished it. No distortion of lower symmetry was looked for, except any that an order of spins or orbitals brings, so the crystal may be unstable against one.", "The hull is built from a list of measured and predicted phases of these elements, in the same method. Most of those were relaxed by a learned potential and then loosely by DFT, which in a few left the potential's cell as it was.", "In our tests the cohesive energies of 22 transition metals missed by 0.4 eV per atom on average, and a compound carries its elements' errors in proportion.", "The states at the Fermi level are averaged over about 0.1 eV.", "A label such as Fe1 counts that element's sites, in the structure's order.", "Our list of phases has no other structure of this formula, so none was compared.", "The relaxed crystal is itself among the listed phases, one from the Materials Project.", "r²SCAN puts the magnetic metals Cr, Fe and Co too low in energy beside many of their compounds, so one that has been made can seem unstable, most of all where that element is among its competing phases. In our tests, the formation energies of CoSb, Co₂P, Zr₂Co, HfCo₂, FeGe, FeSi and Cr₃Si lay about 0.1 to 0.2 eV per atom above measured ones, but those of Pt's alloys with Cr or Fe (CrPt₃, FePt, FePt₃ and Fe₃Pt) lay about as far below.", "r²SCAN can give a metal moments that are too large, or that the real one lacks, and can choose the wrong order."], "values": {"formation_energy_eV_per_atom": -0.305, "energy_above_hull_meV_per_atom": 0, "cohesive_energy_eV_per_atom": 4.66, "band_gap_eV": 0.0, "states_at_fermi_level_per_eV_per_atom": 0.23, "unenhanced_sommerfeld_coefficient_mJ_per_K2_per_mol_of_atoms": 0.54, "density_g_per_cm3": 8.58, "volume_Å3_per_atom": 11.28, "magnetic_order": "ferromagnetic", "kind_of_order_is_decided_in_this_method": true, "net_moment_μB_per_formula_unit": 21.14, "dimensions_of_bonding": 3, "is_polar": false, "nearest_neighbours_Å": {"Co–Si": 2.37, "Fe–Co": 2.4, "Co–Ga": 2.45}, "neighbours": {"Fe1": "8 Co at 2.40 to 2.47 Å, 3 Ga at 2.82 Å and 3 Si at 2.83 Å", "Fe2": "8 Co (6 at 2.45, 1 at 2.46 and 1 at 2.52 Å) and 6 Ga at 2.83 Å", "Co1 and Co3": "4 Fe at 2.43 to 2.46 Å, 4 Ga at 2.45 to 2.47 Å and 6 Co at 2.83 to 2.86 Å", "Co2": "4 Fe (1 at 2.40 and 3 at 2.47 Å), 3 Si at 2.43 Å, 1 Ga at 2.49 Å and 6 Co (3 at 2.76 and 3 at 2.81 Å)", "Co4": "1 Si at 2.37 Å, 4 Fe (3 at 2.42 and 1 at 2.52 Å), 3 Ga at 2.47 Å and 6 Co (3 at 2.81 and 3 at 2.86 Å)", "Ga1 and Ga2": "8 Co at 2.45 to 2.49 Å and 6 Fe at 2.82 to 2.83 Å", "Si": "8 Co (2 at 2.37 and 6 at 2.43 Å) and 6 Fe at 2.83 Å"}, "shortest_distances_of_other_pairs_Å": {"Ga–Si": 3.98, "Fe–Fe": 3.99, "Ga–Ga": 3.99, "Si–Si": 3.99}, "lowest_mixture_of_other_formulas": [{"formula": "Co2FeGa", "space_group": "Fm-3m", "share_of_atoms": 0.5, "formation_energy_eV_per_atom": -0.252, "structure_is_from": "the Materials Project"}, {"formula": "Fe2Co4GaSi", "space_group": "R-3m", "share_of_atoms": 0.5, "formation_energy_eV_per_atom": -0.355, "structure_is_from": "the Materials Project"}], "energy_above_that_mixture_meV_per_atom": -2}, "structure": {"cell": {"a": 3.994, "c": 39.173}, "sites": [["Fe", "6c", 0, 0, 0.125], ["Fe", "6c", 0, 0, 0.3752], ["Co", "6c", 0, 0, 0.063], ["Co", "6c", 0, 0, 0.1861], ["Co", "6c", 0, 0, 0.3124], ["Co", "6c", 0, 0, 0.4395], ["Ga", "3a", 0, 0, 0], ["Ga", "6c", 0, 0, 0.2496], ["Si", "3b", 0, 0, 0.5]], "relaxed_in": "r²SCAN", "before_relaxation": {"source": "a calculated one from the Materials Project", "space_group": "R-3m", "cell": {"a": 3.993, "c": 39.139}, "sites": [["Fe", "6c", 0, 0, 0.125], ["Fe", "6c", 0, 0, 0.3752], ["Co", "6c", 0, 0, 0.063], ["Co", "6c", 0, 0, 0.1861], ["Co", "6c", 0, 0, 0.3124], ["Co", "6c", 0, 0, 0.4395], ["Ga", "3a", 0, 0, 0], ["Ga", "6c", 0, 0, 0.2495], ["Si", "3b", 0, 0, 0.5]]}}, "notes_on_the_results": {"notes": ["The formation energy is relative to ferromagnetic bcc Fe, ferromagnetic fcc Co (lower in r²SCAN than its usual form), α-Ga and diamond Si."]}, "run_times": {"relaxation_and_ground_state": ["The learned potential PET-OMat, first guess at the structure, which DFT may not use (16 atoms): 7 s on 4 vCPUs (Intel Xeon).", "r²SCAN single point, 28 runs: from 11 s (16 atoms, 196 k-points, light settings) to 81 s (32 atoms, 100 k-points, spin-polarised, light settings) on 4 vCPUs, summing to 13 min.", "r²SCAN single point, 22 runs (spin-polarised): from 9 s (32 atoms, 100 k-points, light settings) to 56 s (16 atoms, 1,352 k-points) on 16 vCPUs, summing to 8.5 min.", "r²SCAN single point, 5 runs (spin-polarised): from 4 s (32 atoms, 98 k-points, light settings) to 4 s (16 atoms, 1,352 k-points) on one H100 GPU, summing to 20 s.", "r²SCAN relaxation (16 atoms, 256 k-points, spin-polarised, 5 steps): 37 s on 4 vCPUs (AMD EPYC 9R45).", "r²SCAN relaxation, 5 runs (spin-polarised): from 19 s (16 atoms, 256 k-points, 5 steps) to 85 s (32 atoms, 120 k-points, 7 steps) on 16 vCPUs (AMD EPYC), summing to 3.2 min.", "r²SCAN single point with band energies, 2 runs (16 atoms, 1,352 k-points, spin-polarised): 37 s (bands at 9 k-points) and 57 s (bands at 140 k-points) on 16 vCPUs (AMD EPYC).", "Together these used 4.5 vCPU-hours and 20 s of an H100."]}}